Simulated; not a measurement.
{"formula": "CaNF", "space_group": "C2/m", "property": "band gap", "method": {"name": "HSE06, without phonons or spin–orbit coupling", "program": "dft", "known_error": "We have no test on such magnets, and in our tests on 44 magnetic insulators of 3d metals HSE06 missed the measured gap by 0.7 eV on average."}, "notes": ["Whether the gap is direct is judged in the zone of the magnetic cell, which is twice as large as the crystal's primitive cell and folds its bands.", "The remaining notes are on the crystal's structure and ground state.", "r²SCAN can choose the wrong magnetic order, or give one to a crystal that really has none."], "structure": {"cell": {"a": 6.088, "b": 4.314, "c": 6.21, "beta": 91.29}, "sites": [["Ca", "4i", 0.1805, 0, 0.7526], ["N", "4g", 0, 0.3532, 0], ["F", "4i", 0.1918, 0, 0.3774]], "relaxed_in": "r²SCAN", "starting_structure": "a calculated one from the Alexandria database"}, "values": {"band_gap_eV": 2.01, "gap_type": "indirect", "least_direct_gap_eV": 2.16, "sizes_of_the_largest_moments_within_atomic_spheres_μB": {"N": 0.34}}, "ground_state": {"method": "r²SCAN", "program": "dft", "energy_above_hull_meV_per_atom": 68, "band_gap_eV": 0.87, "magnetic_order": "antiferromagnetic"}, "run_times": {"this_property": ["HSE06 single point with band energies (12 atoms, 48 k-points, bands at 3 k-points, spin-polarised): 20 s on 16 vCPUs (AMD EPYC)."]}}